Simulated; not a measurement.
{"formula": "TiTa(PO4)3", "space_group": "R3c", "property": "Raman spectrum", "method": {"name": "harmonic modes at Γ, from force constants, Born charges and Raman tensors by perturbation theory in r²SCAN, with Placzek's formula for a powder's areas at 532 nm and 300 K, off resonance", "program": "The DFT code, with our own scripts for the modes, their symmetries and their areas", "known_error": "In our tests on 40 insulators, half of 110 measured Raman lines were met within 1.4%, and nine in ten within 7%; the line of largest area was the one that is measured strongest in 8 of 10 crystals (whose spectra we took from memory), and no efficiency was set against a measured one."}, "notes": ["Strongest means of largest area. Widths aren't calculated, and a narrow line may stand taller.", "Only a few kinds of bond are examined in naming a mode's motion, so it may also stretch others.", "Polar modes are given at their transverse frequencies, with only the Raman area that is scattered within about 15 cm⁻¹ of those. Their longitudinal and oblique waves scatter at other frequencies, and are left out of the lines, the total and the shares.", "Stability away from Γ wasn't calculated.", "The values leave out spin–orbit coupling.", "The remaining notes are on the crystal's structure and ground state.", "In a wide-gap oxide of Ti, V, Nb, Ta, Mo or W, the gap in r²SCAN is typically 0 to 15% below the measured edge of absorption, by our tests."], "values": {"lines_allowed_by_symmetry": 49, "strongest_line_cm-1": 1003, "strongest_line_percent_of_area": 17, "strongest_line_efficiency_1e-9_per_cm_per_sr": 130, "total_efficiency_1e-9_per_cm_per_sr": 770, "lines": [{"frequency_cm-1": 41, "symmetry": "E", "area_percent_of_strongest": null, "kinetic_energy_and_motion": "O 90%; turns PO₄ groups"}, {"frequency_cm-1": 114, "symmetry": "E", "area_percent_of_strongest": "<1", "kinetic_energy_and_motion": "O 85%; turns PO₄ groups"}, {"frequency_cm-1": 122, "symmetry": "A1", "area_percent_of_strongest": 21, "kinetic_energy_and_motion": "O 58%, Ta 24%, Ti 15%"}, {"frequency_cm-1": 132, "symmetry": "E", "area_percent_of_strongest": "<1", "kinetic_energy_and_motion": "O 84%; turns PO₄ groups"}, {"frequency_cm-1": 140, "symmetry": "E", "area_percent_of_strongest": "<1", "kinetic_energy_and_motion": "Ta 52%, O 22%, P 16%"}, {"frequency_cm-1": 152, "symmetry": "E", "area_percent_of_strongest": 5, "kinetic_energy_and_motion": "O 55%, P 22%, Ta 20%; shifts PO₄ groups"}, {"frequency_cm-1": 153, "symmetry": "A1", "area_percent_of_strongest": 4, "kinetic_energy_and_motion": "O 67%, P 20%; shifts PO₄ groups"}, {"frequency_cm-1": 164, "symmetry": "A1", "area_percent_of_strongest": 1, "kinetic_energy_and_motion": "O 76%"}, {"frequency_cm-1": 183, "symmetry": "A1", "area_percent_of_strongest": "<1", "kinetic_energy_and_motion": "O 85%; turns PO₄ groups"}, {"frequency_cm-1": 185, "symmetry": "E", "area_percent_of_strongest": "<1", "kinetic_energy_and_motion": "O 47%, Ti 23%, P 19%"}, {"frequency_cm-1": 212, "symmetry": "E", "area_percent_of_strongest": 6, "kinetic_energy_and_motion": "O 83%; turns PO₄ groups"}, {"frequency_cm-1": 231, "symmetry": "E", "area_percent_of_strongest": 2, "kinetic_energy_and_motion": "O 78%"}, {"frequency_cm-1": 248, "symmetry": "E", "area_percent_of_strongest": 19, "kinetic_energy_and_motion": "O 72%, Ta 24%; turns PO₄ groups"}, {"frequency_cm-1": 269, "symmetry": "E", "area_percent_of_strongest": 3, "kinetic_energy_and_motion": "O 88%; turns PO₄ groups"}, {"frequency_cm-1": 270, "symmetry": "A1", "area_percent_of_strongest": 4, "kinetic_energy_and_motion": "O 69%"}, {"frequency_cm-1": 278, "symmetry": "E", "area_percent_of_strongest": 38, "kinetic_energy_and_motion": "O 80%"}, {"frequency_cm-1": 307, "symmetry": "E", "area_percent_of_strongest": 12, "kinetic_energy_and_motion": "O 77%"}, {"frequency_cm-1": 308, "symmetry": "A1", "area_percent_of_strongest": 9, "kinetic_energy_and_motion": "O 68%, Ti 29%"}, {"frequency_cm-1": 319, "symmetry": "E", "area_percent_of_strongest": 10, "kinetic_energy_and_motion": "O 89%"}, {"frequency_cm-1": 324, "symmetry": "A1", "area_percent_of_strongest": 4, "kinetic_energy_and_motion": "O 91%; turns PO₄ groups"}, {"frequency_cm-1": 330, "symmetry": "E", "area_percent_of_strongest": 25, "kinetic_energy_and_motion": "Ti 53%, O 42%"}, {"frequency_cm-1": 357, "symmetry": "E", "area_percent_of_strongest": 18, "kinetic_energy_and_motion": "O 84%"}, {"frequency_cm-1": 377, "symmetry": "E", "area_percent_of_strongest": 5, "kinetic_energy_and_motion": "O 94%; bends PO₄ groups"}, {"frequency_cm-1": 410, "symmetry": "E", "area_percent_of_strongest": 1, "kinetic_energy_and_motion": "O 98%; bends PO₄ groups"}, {"frequency_cm-1": 416, "symmetry": "A1", "area_percent_of_strongest": 42, "kinetic_energy_and_motion": "O 95%; bends PO₄ groups"}, {"frequency_cm-1": 421, "symmetry": "E", "area_percent_of_strongest": 5, "kinetic_energy_and_motion": "O 89%; bends PO₄ groups"}, {"frequency_cm-1": 440, "symmetry": "A1", "area_percent_of_strongest": 9, "kinetic_energy_and_motion": "O 98%; bends PO₄ groups"}, {"frequency_cm-1": 443, "symmetry": "E", "area_percent_of_strongest": 1, "kinetic_energy_and_motion": "O 92%; bends PO₄ groups"}, {"frequency_cm-1": 544, "symmetry": "E", "area_percent_of_strongest": 3, "kinetic_energy_and_motion": "O 55%, P 43%; bends PO₄ groups"}, {"frequency_cm-1": 563, "symmetry": "A1", "area_percent_of_strongest": "<1", "kinetic_energy_and_motion": "O 45%, P 44%; bends PO₄ groups"}, {"frequency_cm-1": 565, "symmetry": "E", "area_percent_of_strongest": 6, "kinetic_energy_and_motion": "P 53%, O 45%; bends PO₄ groups"}, {"frequency_cm-1": 582, "symmetry": "E", "area_percent_of_strongest": "<1", "kinetic_energy_and_motion": "O 50%, P 42%; bends PO₄ groups"}, {"frequency_cm-1": 595, "symmetry": "E", "area_percent_of_strongest": 3, "kinetic_energy_and_motion": "O 57%, P 32%; bends PO₄ groups"}, {"frequency_cm-1": 600, "symmetry": "A1", "area_percent_of_strongest": 10, "kinetic_energy_and_motion": "O 57%, P 32%; bends PO₄ groups"}, {"frequency_cm-1": 629, "symmetry": "A1", "area_percent_of_strongest": "<1", "kinetic_energy_and_motion": "O 58%, P 42%; bends PO₄ groups"}, {"frequency_cm-1": 631, "symmetry": "E", "area_percent_of_strongest": "<1", "kinetic_energy_and_motion": "O 61%, P 36%; bends PO₄ groups"}, {"frequency_cm-1": 659, "symmetry": "E", "area_percent_of_strongest": "<1", "kinetic_energy_and_motion": "O 63%, P 29%; bends PO₄ groups"}, {"frequency_cm-1": 945, "symmetry": "E", "area_percent_of_strongest": 17, "kinetic_energy_and_motion": "O 65%, P 35%; stretches P–O antisymmetrically"}, {"frequency_cm-1": 954, "symmetry": "A1", "area_percent_of_strongest": 5, "kinetic_energy_and_motion": "O 65%, P 34%; stretches P–O antisymmetrically"}, {"frequency_cm-1": 963, "symmetry": "E", "area_percent_of_strongest": 38, "kinetic_energy_and_motion": "O 72%, P 28%; stretches P–O antisymmetrically"}, {"frequency_cm-1": 1003, "symmetry": "E", "area_percent_of_strongest": 100, "kinetic_energy_and_motion": "O 68%, P 32%; stretches P–O antisymmetrically"}, {"frequency_cm-1": 1017, "symmetry": "E", "area_percent_of_strongest": 51, "kinetic_energy_and_motion": "O 64%, P 36%; stretches P–O antisymmetrically"}, {"frequency_cm-1": 1052, "symmetry": "E", "area_percent_of_strongest": 57, "kinetic_energy_and_motion": "O 63%, P 37%; stretches P–O antisymmetrically"}, {"frequency_cm-1": 1055, "symmetry": "E", "area_percent_of_strongest": 8, "kinetic_energy_and_motion": "O 60%, P 39%; stretches P–O antisymmetrically"}, {"frequency_cm-1": 1059, "symmetry": "A1", "area_percent_of_strongest": 7, "kinetic_energy_and_motion": "O 58%, P 41%; stretches P–O antisymmetrically"}, {"frequency_cm-1": 1094, "symmetry": "E", "area_percent_of_strongest": 4, "kinetic_energy_and_motion": "O 98%; stretches P–O symmetrically"}, {"frequency_cm-1": 1097, "symmetry": "E", "area_percent_of_strongest": 2, "kinetic_energy_and_motion": "O 94%; stretches P–O"}, {"frequency_cm-1": 1129, "symmetry": "A1", "area_percent_of_strongest": 27, "kinetic_energy_and_motion": "O 100%; stretches P–O symmetrically"}, {"frequency_cm-1": 1239, "symmetry": "A1", "area_percent_of_strongest": "<1", "kinetic_energy_and_motion": "O 71%, P 29%; stretches P–O antisymmetrically"}], "optical_modes_by_where_symmetry_allows_them": {"Raman and infrared": "16A1 + 33E", "neither Raman nor infrared": "17A2"}, "mean_electronic_permittivity": 3.33}, "structure": {"cell": {"a": 8.615, "c": 22.071}, "sites": [["Ti", "6a", 0, 0, 0.002], ["Ta", "6a", 0, 0, 0.2195], ["P", "18b", 0.0071, 0.2853, 0.1095], ["O", "18b", 0.0341, 0.1984, 0.054], ["O", "18b", 0.0286, 0.2011, 0.7679], ["O", "18b", 0.1656, 0.4698, 0.8327], ["O", "18b", 0.1692, 0.4693, 0.1195]], "relaxed_in": "r²SCAN", "starting_structure": "a calculated one from the Materials Project"}, "ground_state": {"method": "r²SCAN", "program": "dft", "energy_above_hull_meV_per_atom": 0, "magnetic_order": "none"}, "notes_on_the_results": {"notes": ["Its lines under 50 cm⁻¹ aren't counted among the strongest, in the shares or in the efficiencies. They lie close to the laser's own line, and their areas go nearly as the inverse square of an unsure frequency. As calculated, and in percent of the strongest line above 50 cm⁻¹, the area is 6 at 41 cm⁻¹.", "For the three strongest lines above 50 cm⁻¹, the sites with at least 15% of the kinetic energy are: O3 (53%) and P (32%) in the E line at 1003 cm⁻¹; O1 (40%), P (37%) and O4 (18%) in the E line at 1052 cm⁻¹; P (36%), O4 (28%) and O3 (27%) in the E line at 1017 cm⁻¹. An element's sites are numbered in the structure's order."]}, "run_times": {"this_property": ["r²SCAN DFPT Γ-point phonons, permittivity and Born charges with their ground state (34 atoms, 25 k-points, further k-points of its own for the field's response): 2.6 min on 16 vCPUs (Intel Xeon).", "r²SCAN DFPT Raman tensors and χ⁽²⁾ with their ground state (34 atoms, 2×2×2 k-mesh, further k-points of its own for the field's response): 4.7 min on 16 vCPUs (Intel Xeon).", "Together these used 1.9 vCPU-hours."]}}